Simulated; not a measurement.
{"series": "Permittivity and gap: perovskite CaTiO₃ with 1 M for Ca and 1 Sc for Ti in 8 formula units, with its cations in a quasi-random order, stress-free", "what_changes": "M", "about": "These values are gathered from the members' own records, and the series may have further members that aren't given here. A pair of members is compared in the methods that have both. The methods disagree on it if two put it in opposite orders, each by more than any stated margin, and it's otherwise too close to tell if one is within that margin. Signs are counted likewise. A percentage is null where the mean size is within the margin. Agreement between methods doesn't show that they're right.", "quantities": [{"quantity": "1000 over the mean static permittivity", "methods_and_checks": ["DFT in VASP at 0 K, in small ordered cells, from structures that the learned potential PET-MAD proposed. Each functional has its own relaxations. A ferroelectric cell's permittivity is that of one frozen domain. So a dopant or strain that makes it more polar can lower it here, and yet raise it at room temperature, by bringing the Curie point nearer. No such permittivity has a check against measurements. Of the checks against measurements that bear on such cells, r²SCAN+rVV10 passed 2 and missed 3, as the members' records say. It missed the check of changes with doping and alloying. A doped cell is one arrangement in one shape of cell, either of which can decide the sign of a change. Undoped CaTiO₃'s permittivity in r²SCAN+rVV10 is about 290 to 590 along its axes, against a measured 170 at room temperature (quoted by Železný and others)."], "agreement": {"margin": 0.3, "all methods": {"on_each_pair's_order": {"agree": 1, "disagree": 0}}}}, {"quantity": "the permittivity between fields of ±1 MV/cm along the most polarisable axis", "methods_and_checks": ["DFT in VASP at 0 K, in small ordered cells, from structures that the learned potential PET-MAD proposed. Each functional has its own relaxations. Of the checks against measurements that bear on such cells, r²SCAN+rVV10 passed none and missed 1, as the members' records say. A doped cell is one arrangement in one shape of cell, either of which can decide the sign of a change."], "agreement": {"margin": 4.2, "all methods": {"on_each_pair's_order": {"agree": 1, "disagree": 0}}}}, {"quantity": "the gap, in eV", "methods_and_checks": ["DFT in VASP at 0 K, in small ordered cells, from structures that the learned potential PET-MAD proposed. Each functional has its own relaxations, but for the hybrids and any G₀W₀, which are on the r²SCAN+rVV10 structures. Of the checks against measurements that bear on such cells, HSE06 passed 1 and missed none, as the members' records say. A doped cell is one arrangement in one shape of cell, either of which can decide the sign of a change."], "agreement": {"margin": 0.02, "all methods": {"on_each_pair's_order": {"agree": 1, "disagree": 0}}}}]}